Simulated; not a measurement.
{"formula": "Hg3Te2IBr", "space_group": "C2/m", "property": "Bader charges", "method": {"name": "r²SCAN+rVV10, with Bader's analysis of the density", "program": "our DFT code", "known_error": "In our tests on over 100 crystals, our DFT code's and VASP's mean charges of an element differed by 0.01 e in the median, and by about 0.3 e at most, in perchlorates, where our DFT code's match a calculation with all the electrons."}, "notes": ["Sites are numbered by element in the order of the structure's list, and are given only where an element's atoms differ by 0.05 e or more.", "A Bader charge is not an oxidation state: in a salt it's usually smaller, and in an alloy it also counts how the atoms share the space.", "Our own script averages the atoms' charges, and gives any maximum of the density on a bond between two like atoms of a non-metal or metalloid to those atoms.", "The values leave out spin–orbit coupling.", "The remaining notes are on the crystal's structure and ground state.", "The gap in r²SCAN+rVV10 is typically 20 to 30% too narrow, by our tests.", "With spin–orbit coupling a gap in r²SCAN+rVV10 is usually too narrow, so it needn't be nearer the real one than the gap without."], "caution": "The crystal's structure or ground state is in some doubt; see the notes after the results.", "structure": {"cell": {"a": 18.485, "b": 9.467, "c": 10.607, "beta": 90.1}, "sites": [["Hg", "4e", 0.25, 0.25, 0], ["Hg", "4g", 0, 0.2265, 0], ["Hg", "4i", 0.227, 0, 0.2905], ["Hg", "4i", 0.4783, 0, 0.7239], ["Hg", "8j", 0.1247, 0.2097, 0.7082], ["Te", "8j", 0.0203, 0.2156, 0.2524], ["Te", "8j", 0.2305, 0.2813, 0.2513], ["I", "4i", 0.3768, 0, 0.4721], ["I", "4i", 0.3803, 0, 0.0323], ["Br", "4i", 0.1246, 0, 0.5056], ["Br", "4i", 0.1308, 0, 0.9786]], "relaxed_in": "r²SCAN+rVV10", "starting_structure": "a calculated one from the Materials Project"}, "values": {"mean_charges_e": {"Hg": 0.31, "Te": 0.09, "I": -0.52, "Br": -0.59}, "charges_of_unlike_sites_e": {"I1": -0.49, "I2": -0.55, "Br1": -0.55, "Br2": -0.64}, "mean_basin_volumes_Å3": {"Hg": 26.3, "Te": 36.5, "I": 44.0, "Br": 36.1}}, "ground_state": {"method": "r²SCAN+rVV10", "program": "our DFT code", "energy_above_hull_meV_per_atom": 3, "magnetic_order": "none"}, "notes_on_the_results": {"notes": ["The remaining notes are on the crystal's structure and ground state.", "The crystal's relaxation began in space group C2 with 28 atoms in the primitive cell, and ended within 0.03 Å of the higher symmetry of space group C2/m.", "The ground state's band edges weren't searched for again with spin–orbit coupling, so its gap with that may be too wide."]}, "run_times": {"this_property": ["Our DFT code, r²SCAN+rVV10 single point with Bader charges (28 atoms, 48 k-points): 62 s on 16 vCPUs (AMD EPYC)."]}}